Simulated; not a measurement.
{"formula": "Rb2HgF4", "space_group": "I4/mmm", "property": "band gap", "method": {"name": "HSE06, without phonons or spin–orbit coupling, but for the values that name the coupling", "program": "dft", "known_error": "In our tests on 150 semiconductors to which it gave 1 to 4 eV, HSE06 missed the measured gap by 0.3 eV on average, and was up to about 1 eV too narrow in ionic ones."}, "notes": ["HSE06's band edges were sought on its k-mesh, at points where the ground state's bands lie at or near their edges, and where its own levels pointed to a narrower gap. So a place that symmetry doesn't fix is usually taken from those bands, and is only rough.", "The change that spin–orbit coupling makes to the gap is from HSE06 made self-consistent with it.", "In our tests on 16 gaps under 4 eV, HSE06 with the coupling was 0.2 eV narrower than measured on average, and it can be 1 eV narrower in an ionic crystal.", "Coordinates of k are in the reciprocal axes of the conventional cell.", "The remaining notes are on the crystal's structure and ground state.", "A real form can lie above another if it is made at high pressure or temperature. DFT can also misrank two forms, as r²SCAN puts rutile above anatase, and hcp Co above bcc."], "values": {"band_gap_eV": 3.62, "gap_type": "indirect", "valence_top_at": "zone-boundary point k = (0.5, 0.5, 0.5)", "conduction_bottom_at": "Γ", "least_direct_gap_eV": 5.23, "least_direct_gap_at": "near k = (0.2, 0, 0)", "band_gap_with_spin_orbit_eV": 3.5, "least_direct_gap_with_spin_orbit_eV": 5.11}, "structure": {"cell": {"a": 4.582, "c": 13.748}, "sites": [["Rb", "4e", 0, 0, 0.3594], ["Hg", "2a", 0, 0, 0], ["F", "4c", 0, 0.5, 0], ["F", "4e", 0, 0, 0.1631]], "relaxed_in": "r²SCAN", "starting_structure": "a calculated one from the Materials Project"}, "ground_state": {"method": "r²SCAN", "program": "dft", "energy_above_hull_meV_per_atom": 6, "band_gap_eV": 2.41, "band_gap_with_spin_orbit_eV": 2.3, "magnetic_order": "none"}, "notes_on_the_results": {"notes": ["The remaining notes are on the crystal's structure and ground state.", "The crystal lies 6 meV per atom above another structure of this formula, one from our own calculations in space group Cmce."]}, "run_times": {"this_property": ["HSE06 single point with band energies, 2 runs (7 atoms): 9 s (32 k-points, bands at 2 k-points) and 10 s (75 k-points, bands at 5 k-points) on 16 vCPUs (AMD EPYC).", "HSE06+SOC single point with band energies (7 atoms, 32 k-points, bands at 2 k-points): 46 s on 16 vCPUs (AMD EPYC).", "Together these used 17 vCPU-minutes."]}}